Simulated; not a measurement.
{"series": "N on O's site in different crystals, at a charge of −1, as a scatterer of heat", "what_changes": "the host, in order of its own conductivity", "about": "These values are gathered from the members' own records, and the series may have further members that aren't given here. A pair of members is compared in the methods that have both. The methods disagree on it if two put it in opposite orders, each by more than any stated margin, and it's otherwise too close to tell if one is within that margin. Signs are counted likewise. A percentage is null where the mean size is within the margin. Agreement between methods doesn't show that they're right.", "quantities": [{"quantity": "the thermal resistivity that 1e20 defects per cm³ add at 300 K, in m K/kW", "methods_and_checks": ["Each value is from VASP's force constants in that method, our T-matrix for one defect, and phono3py's Boltzmann equation, with our own sum over the three lowest branches. HSE06 and PBEsol take part of their force constants from r²SCAN, so the three aren't independent. Scattering by free carriers is left out, and for dopants that give them the measured added resistivity is typically four times r²SCAN's. For other impurities r²SCAN's is typically off by a factor of 1.6, either way. Both missed our pass mark of 1.5. Defects nearly always lower the conductivity, so the tally of signs says little here."], "members": [{"member": "monoclinic ZrO2", "note": "It's at 4e (0.4302, 0.1654, 0.6567).", "r²SCAN": 1.88, "HSE06": 1.98, "PBEsol": 1.92}, {"member": "In2O3", "r²SCAN": 1.3, "HSE06": 1.38, "PBEsol": 1.36}, {"member": "monoclinic HfO2", "note": "It's at 4e (0.4295, 0.1655, 0.6568).", "r²SCAN": 2.09, "HSE06": 2.24, "PBEsol": 2.17}, {"member": "α-Ga2O3", "r²SCAN": 1.43, "HSE06": 1.58, "PBEsol": 1.43}, {"member": "β-Ga2O3", "note": "It's at 4i (0.4963, 0, 0.7561).", "r²SCAN": 1.8, "HSE06": 1.91, "PBEsol": 1.95}, {"member": "ordered InGaZnO4", "note": "It's at 3a (0, 0, 0.0973).", "r²SCAN": 1.52, "HSE06": 1.6, "PBEsol": 1.6}, {"member": "Al2O3", "r²SCAN": 0.972, "HSE06": 0.984, "PBEsol": 0.997}, {"member": "ZnO", "r²SCAN": 1.4, "HSE06": 1.22, "PBEsol": 1.36}, {"member": "SnO2", "r²SCAN": 1.21, "HSE06": 1.16, "PBEsol": 1.62}, {"member": "MgO", "r²SCAN": 1.1, "HSE06": 1.14, "PBEsol": 1.26}, {"member": "rutile GeO2", "r²SCAN": 0.807, "HSE06": 0.833, "PBEsol": 0.961}, {"member": "BeO", "r²SCAN": 0.545, "HSE06": 0.474, "PBEsol": 0.441}], "agreement": {"all methods": {"on_each_member's_sign": {"agree": 12, "disagree": 0}, "on_each_pair's_order": {"agree": 60, "disagree": 6}}, "HSE06 against r²SCAN": {"on_each_member's_sign": {"agree": 12, "disagree": 0}, "on_each_pair's_order": {"agree": 65, "disagree": 1}, "mean_difference": 0.0373, "mean_absolute_difference_as_percent_of_the_mean_size": 6.5, "mean_absolute_difference_in_changes_between_members_as_percent_of_their_mean_size": 20.9}, "PBEsol against r²SCAN": {"on_each_member's_sign": {"agree": 12, "disagree": 0}, "on_each_pair's_order": {"agree": 60, "disagree": 5, "too_close_to_tell": 1}, "mean_difference": 0.0846, "mean_absolute_difference_as_percent_of_the_mean_size": 8.1, "mean_absolute_difference_in_changes_between_members_as_percent_of_their_mean_size": 26.3}}}, {"quantity": "the fall in the conductivity, as a mean over directions, at 300 K with 1e20 defects per cm³, in per cent", "methods_and_checks": ["Each value is from VASP's force constants in that method, our T-matrix for one defect, and phono3py's Boltzmann equation, with our own sum over the three lowest branches. HSE06 and PBEsol take part of their force constants from r²SCAN, so the three aren't independent. Scattering by free carriers is left out, and for dopants that give them the measured added resistivity is typically four times r²SCAN's. For other impurities r²SCAN's is typically off by a factor of 1.6, either way. Both missed our pass mark of 1.5. Defects nearly always lower the conductivity, so the tally of signs says little here."], "members": [{"member": "monoclinic ZrO2", "note": "It's at 4e (0.4302, 0.1654, 0.6567).", "r²SCAN": 2.0, "HSE06": 2.1, "PBEsol": 2.0}, {"member": "In2O3", "r²SCAN": 1.7, "HSE06": 1.7, "PBEsol": 1.6}, {"member": "monoclinic HfO2", "note": "It's at 4e (0.4295, 0.1655, 0.6568).", "r²SCAN": 2.7, "HSE06": 2.8, "PBEsol": 2.8}, {"member": "α-Ga2O3", "r²SCAN": 2.3, "HSE06": 2.3, "PBEsol": 2.1}, {"member": "β-Ga2O3", "note": "It's at 4i (0.4963, 0, 0.7561).", "r²SCAN": 3.3, "HSE06": 3.1, "PBEsol": 3.3}, {"member": "ordered InGaZnO4", "note": "It's at 3a (0, 0, 0.0973).", "r²SCAN": 3.6, "HSE06": 3.9, "PBEsol": 3.6}, {"member": "Al2O3", "r²SCAN": 3.6, "HSE06": 3.5, "PBEsol": 3.5}, {"member": "ZnO", "r²SCAN": 6.0, "HSE06": 5.9, "PBEsol": 5.6}, {"member": "SnO2", "r²SCAN": 5.4, "HSE06": 5.3, "PBEsol": 5.9}, {"member": "MgO", "r²SCAN": 5.2, "HSE06": 5.5, "PBEsol": 6.0}, {"member": "rutile GeO2", "r²SCAN": 4.1, "HSE06": 4.1, "PBEsol": 4.1}, {"member": "BeO", "r²SCAN": 15.9, "HSE06": 15.2, "PBEsol": 13.9}], "agreement": {"margin": 1.0, "all methods": {"on_each_member's_sign": {"agree": 12, "disagree": 0}, "on_each_pair's_order": {"agree": 46, "disagree": 0, "too_close_to_tell": 20}}, "HSE06 against r²SCAN": {"on_each_member's_sign": {"agree": 12, "disagree": 0}, "on_each_pair's_order": {"agree": 46, "disagree": 0, "too_close_to_tell": 20}, "mean_difference": -0.0333, "mean_absolute_difference_as_percent_of_the_mean_size": 3.6, "mean_absolute_difference_in_changes_between_members_as_percent_of_their_mean_size": 8.0}, "PBEsol against r²SCAN": {"on_each_member's_sign": {"agree": 12, "disagree": 0}, "on_each_pair's_order": {"agree": 47, "disagree": 0, "too_close_to_tell": 19}, "mean_difference": -0.117, "mean_absolute_difference_as_percent_of_the_mean_size": 7.5, "mean_absolute_difference_in_changes_between_members_as_percent_of_their_mean_size": 18.3}}}, {"quantity": "the guest's mean stiffness against being moved alone, as a change in per cent from that of the atom that it replaces", "methods_and_checks": ["Each value is from VASP's force constants in that method, our T-matrix for one defect, and phono3py's Boltzmann equation, with our own sum over the three lowest branches. HSE06 and PBEsol take part of their force constants from r²SCAN, so the three aren't independent. Scattering by free carriers is left out, and for dopants that give them the measured added resistivity is typically four times r²SCAN's. For other impurities r²SCAN's is typically off by a factor of 1.6, either way. Both missed our pass mark of 1.5."], "members": [{"member": "monoclinic ZrO2", "note": "It's at 4e (0.4302, 0.1654, 0.6567).", "r²SCAN": 33.0, "HSE06": 33.0, "PBEsol": 32.0}, {"member": "In2O3", "r²SCAN": 42.0, "HSE06": 44.0, "PBEsol": 41.0}, {"member": "monoclinic HfO2", "note": "It's at 4e (0.4295, 0.1655, 0.6568).", "r²SCAN": 34.0, "HSE06": 35.0, "PBEsol": 33.0}, {"member": "α-Ga2O3", "r²SCAN": 50.0, "HSE06": 53.0, "PBEsol": 52.0}, {"member": "β-Ga2O3", "note": "It's at 4i (0.4963, 0, 0.7561).", "r²SCAN": 35.0, "HSE06": 38.0, "PBEsol": 39.0}, {"member": "ordered InGaZnO4", "note": "It's at 3a (0, 0, 0.0973).", "r²SCAN": 37.0, "HSE06": 40.0, "PBEsol": 41.0}, {"member": "Al2O3", "r²SCAN": 50.0, "HSE06": 50.0, "PBEsol": 50.0}, {"member": "ZnO", "r²SCAN": 45.0, "HSE06": 46.0, "PBEsol": 45.0}, {"member": "SnO2", "r²SCAN": 39.0, "HSE06": 42.0, "PBEsol": 40.0}, {"member": "MgO", "r²SCAN": 54.0, "HSE06": 55.0, "PBEsol": 55.0}, {"member": "rutile GeO2", "r²SCAN": 45.0, "HSE06": 47.0, "PBEsol": 47.0}, {"member": "BeO", "r²SCAN": 47.0, "HSE06": 43.0, "PBEsol": 43.0}], "agreement": {"margin": 2.0, "all methods": {"on_each_member's_sign": {"agree": 12, "disagree": 0}, "on_each_pair's_order": {"agree": 48, "disagree": 0, "too_close_to_tell": 18}}, "HSE06 against r²SCAN": {"on_each_member's_sign": {"agree": 12, "disagree": 0}, "on_each_pair's_order": {"agree": 52, "disagree": 0, "too_close_to_tell": 14}, "mean_difference": 1.25, "mean_absolute_difference_as_percent_of_the_mean_size": 4.5, "mean_absolute_difference_in_changes_between_members_as_percent_of_their_mean_size": 25.2}, "PBEsol against r²SCAN": {"on_each_member's_sign": {"agree": 12, "disagree": 0}, "on_each_pair's_order": {"agree": 51, "disagree": 0, "too_close_to_tell": 15}, "mean_difference": 0.583, "mean_absolute_difference_as_percent_of_the_mean_size": 4.1, "mean_absolute_difference_in_changes_between_members_as_percent_of_their_mean_size": 31.4}}}]}